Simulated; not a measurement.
{"formula": "Sr2Zn2Bi3", "space_group": "Cmcm", "property": "relaxed structure and formation energy", "method": {"name": "r²SCAN+rVV10", "program": "dft"}, "notes": ["The values with spin–orbit coupling rest on a further run, with no atom moved. All the others leave it out. In our tests on four compounds of Pb, formation energies lay 0.12 eV per atom below measured enthalpies on average without the coupling, and 0.03 below with it.", "The hull is built from a list of measured and predicted phases of these elements, in the same method. Most of those were relaxed by a learned potential and then loosely by DFT, which in a few left the potential's cell as it was.", "Without spin–orbit coupling, which lowers free atoms of Tl, Pb, Bi and Po, the cohesive energy is too high.", "The states at the Fermi level are averaged over about 0.1 eV.", "A label such as Sr1 counts that element's sites, in the structure's order.", "The formation energy is relative to fcc Sr (ferromagnetic in r²SCAN+rVV10, unlike the real metal; the moments lower that metal by about 8 meV per Sr atom), hcp Zn and rhombohedral Bi."], "structure": {"cell": {"a": 5.009, "b": 23.241, "c": 7.046}, "sites": [["Sr", "4c", 0, 0.0218, 0.25], ["Sr", "4c", 0, 0.8387, 0.25], ["Zn", "8f", 0, 0.3033, 0.5616], ["Bi", "4c", 0, 0.2225, 0.25], ["Bi", "8f", 0, 0.4189, 0.018]], "relaxed_in": "r²SCAN+rVV10", "before_relaxation": {"source": "a calculated one from the Alexandria database", "space_group": "Cmcm", "cell": {"a": 5.211, "b": 22.893, "c": 7.131}, "sites": [["Sr", "4c", 0, 0.0289, 0.25], ["Sr", "4c", 0, 0.839, 0.25], ["Zn", "8f", 0, 0.2978, 0.5549], ["Bi", "4c", 0, 0.2119, 0.25], ["Bi", "8f", 0, 0.4186, 0.0181]]}}, "values": {"formation_energy_eV_per_atom": -0.546, "energy_above_hull_meV_per_atom": 88, "cohesive_energy_eV_per_atom": 2.67, "band_gap_eV": 0.0, "states_at_fermi_level_per_eV_per_atom": 0.17, "unenhanced_sommerfeld_coefficient_mJ_per_K2_per_mol_of_atoms": 0.4, "density_g_per_cm3": 7.55, "volume_Å3_per_atom": 29.3, "magnetic_order": "none", "formation_energy_with_spin_orbit_eV_per_atom": -0.524, "band_gap_with_spin_orbit_eV": 0.0, "states_at_fermi_level_with_spin_orbit_per_eV_per_atom": 0.2, "dimensions_of_bonding": 3, "is_polar": false, "nearest_neighbours_Å": {"Zn–Zn": 2.65, "Zn–Bi": 2.75, "Sr–Bi": 3.43, "Sr–Zn": 3.43}, "neighbours": {"Sr1": "8 Bi (4 at 3.43 and 4 at 3.83 Å) and 3 Sr (2 at 3.67 and 1 at 4.26 Å)", "Sr2": "6 Zn (4 at 3.43 and 2 at 3.56 Å), 8 Bi (4 at 3.52, 2 at 3.68 and 2 at 3.80 Å) and 1 Sr at 4.26 Å", "Zn": "1 Zn at 2.65 Å, 4 Bi (1 at 2.75, 1 at 2.89 and 2 at 2.90 Å) and 3 Sr (2 at 3.43 and 1 at 3.56 Å)", "Bi1": "6 Zn (2 at 2.89 and 4 at 2.90 Å) and 4 Sr (2 at 3.68 and 2 at 3.80 Å)", "Bi2": "1 Zn at 2.75 Å, 1 Bi at 3.27 Å and 6 Sr (2 at 3.43, 2 at 3.52 and 2 at 3.83 Å) [2 more Bi at 3.78 Å]"}, "lowest_mixture_of_other_formulas": [{"formula": "SrBi2", "space_group": "P2_1/m", "share_of_atoms": 0.483, "formation_energy_eV_per_atom": -0.726, "structure_is_by_analogy": true}, {"formula": "Sr2ZnBi2", "space_group": "Ibam", "share_of_atoms": 0.266, "formation_energy_eV_per_atom": -0.861, "structure_is_by_analogy": true}, {"formula": "Sr4Zn51", "space_group": "R-3", "share_of_atoms": 0.251, "formation_energy_eV_per_atom": -0.218, "structure_is_from": "the Materials Project"}], "energy_above_that_mixture_meV_per_atom": 88}, "notes_on_the_results": {"notes": ["DFT reaches this structure both by itself and after a learned potential has taken the relaxation's first steps. No distortion of lower symmetry was looked for, except any that an order of spins or orbitals brings, so the crystal may be unstable against one.", "Another structure of this formula, one built by analogy with a form of Sr₂Zn₂As₃, in space group C2/m, lies 56 meV per atom below the crystal. That structure has a formation energy of −0.603 eV per atom and 30.3 Å³ per atom, and is listed with 14 atoms in its primitive cell. On its own mesh of k-points, that structure's gap is zero in r²SCAN+rVV10.", "No moments survive from a start with parallel spins.", "Its electrons could fill whole bands, but these overlap the next by at least 1.82 eV."], "on_the_method": {"known_error": "On compounds with a large volume per atom in our tests, it missed measured formation enthalpies by 0.06 eV per atom and volumes by 1.7% on average. Its competing phases and elements may have used any of our builds. Put on one zero, their energies agreed within 0.13 meV per atom in nine of ten, but about one magnetic run in fifty ended in another state."}}, "run_times": {"relaxation_and_ground_state": ["The learned potential PET-MAD, first guess at the structure, which DFT may not use (14 atoms): 13 s on 4 vCPUs (Intel Xeon).", "r²SCAN+rVV10 single point, 3 runs (14 atoms): from 23 s (20 k-points, spin-polarised) to 31 s (80 k-points, light settings) on 4 vCPUs (Intel Xeon), summing to 82 s.", "r²SCAN+rVV10 single point, 2 runs (14 atoms): 9 s (80 k-points, spin-polarised, light settings) and 13 s (240 k-points) on 16 vCPUs (Intel Xeon).", "r²SCAN+rVV10 relaxation, 3 runs (14 atoms): from 15 s (36 k-points, 6 steps) to 42 s (135 k-points, 8 steps) on 16 vCPUs (Intel Xeon), summing to 92 s.", "r²SCAN+rVV10 single point with band energies (14 atoms, 120 k-points, bands at 123 k-points): 18 s on 16 vCPUs (AMD EPYC).", "r²SCAN+rVV10 single point with density of states (14 atoms, 48 k-points, 384-point k-mesh for the density of states): 16 s on 16 vCPUs (Intel Xeon).", "r²SCAN+rVV10+SOC single point with density of states (14 atoms, 48 k-points, 384-point k-mesh for the density of states): 69 s on 16 vCPUs (Intel Xeon).", "Together these used 64 vCPU-minutes."]}}